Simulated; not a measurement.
{"formula": "Sr3GeO5", "space_group": "P4/ncc", "property": "point defect", "of": {"defect": "Al on Ge's site"}, "method": {"name": "r²SCAN supercell at one k-point, searched from several starting structures in PBEsol, relaxed in VASP, given its energies by single points in our DFT code, corrected for its size, and set against HSE06's band edges", "program": "VASP 6.6.1 for the supercells' structures, with our DFT code for their energies, our DFT code for the band edges and the permittivity, and pydefect 0.10.1 for the correction", "known_error": "Twenty-four acceptors' levels were 0.26 eV from measured ones on average, and mostly too deep, and localised holes were up to 0.8 eV too deep; formation energies were 0.5 eV off for Schottky and Frenkel pairs, nearly all in halides, and a like calculation of neutral oxygen vacancies was 0.8 eV off. All those tests but the oxygen vacancies' had VASP's energies for the supercells, and not our DFT code's. The cells weren't relaxed again in our DFT code, which would usually change the energies only slightly. A capture's relaxation and emission peak are more sensitive to that."}, "notes": ["Charges from +1 to −1 were calculated, in a supercell of 72 atoms whose images lie 10.0 Å apart. There, at one mean-value k-point, away from Γ, VASP relaxed ten defect structures with PBEsol, and then, with r²SCAN, the best at each charge that the defect held. A relaxation stops, often at its first step in the second functional, once it is predicted to gain under 4 meV more in the first or 8 meV in the second, and that gain is counted. One that runs out of steps may have up to 50 meV left. The size correction (after Kumagai and Oba) uses a static permittivity of 11.0 to 14.0 by axis.", "The remaining notes are on the crystal's structure and ground state.", "The gap in r²SCAN is typically 20 to 30% too narrow, by our tests."], "caution": "Some of these results are doubtful; see the notes after them.", "structure": {"origin_choice": 2, "cell": {"a": 7.073, "c": 11.117}, "sites": [["Sr", "4c", 0.25, 0.25, -0.0114], ["Sr", "8f", 0.0559, 0.9441, 0.25], ["Ge", "4b", 0.75, 0.25, 0], ["O", "4c", 0.25, 0.25, 0.2079], ["O", "16g", 0.163, 0.5755, 0.4023]], "relaxed_in": "r²SCAN", "starting_structure": "a calculated one from the Materials Project"}, "values": {"host_band_gap_eV": 4.62, "stable_charges": [0, -1], "further_charges_may_be_stable": true, "transition_levels": [{"charges": "0/-1", "above_valence_band_eV": 1.04, "below_conduction_band_eV": 3.58, "kind": "hole localised at the defect"}], "formation_energy_with_fermi_level_at_valence_band_top_eV": {"0": 0.5, "-1": 1.55}, "formation_energy_with_fermi_level_in_mid_gap_eV": -0.76, "growth_for_these_energies": {"favours_the_defect": "most", "chemical_potentials_from_elements_at_0_K_eV": {"Al": -7.09, "Ge": -5.12}, "in_equilibrium_with": ["the phases into which the crystal would decompose, in its place", "O₂ gas at 1000 K and 1 bar", "solid SrO from the Materials Project", "solid Sr₂GeO₄ from the Materials Project", "solid Sr₁₀Al₆O₁₉ from the Materials Project"]}, "unpaired_electrons": {"0": 1, "-1": 0}, "capture_of_a_carrier": {"charge_before": 0, "captures": "electron", "zero_phonon_line_eV": 3.58, "relaxation_energy_eV": 1.02, "mean_phonon_energy_meV": 38, "huang_rhys_factor": 27.3, "classical_barrier_to_nonradiative_capture_eV": 1.59, "emission_peak_if_radiative_eV": 2.55, "emission_width_at_300_K_eV": 0.59}}, "ground_state": {"method": "r²SCAN", "program": "our DFT code", "energy_above_hull_meV_per_atom": 6, "magnetic_order": "none"}, "notes_on_the_results": {"notes": ["Aligned by the mean electrostatic potential, HSE06's valence-band top lies 0.75 eV below r²SCAN's, and its conduction-band bottom 0.21 eV above r²SCAN's, whose gap is 3.67 eV with the supercell's settings. Unless it is said below, a deep level stays put while those edges move, so its depth changes by that edge's shift.", "The formation energies and levels are from single points in our DFT code with r²SCAN, at the same k-point, on the structures that VASP relaxed: the perfect cell's and the defect's at charges of +1, 0 and −1, and also as the trapped hole distorts it. The elements' energies are our DFT code's too, as the chemical potentials are. The structures, the spins, the orbitals that decide which states count and the relaxation that follows a capture are VASP's. So are r²SCAN's own gap and band edges above, and the energy by which the perfect crystal traps a carrier, which therefore compares only roughly with the energies here.", "At the level (0/−1) the hole is localised on a single O (one with 6 Sr neighbours). Its energy is taken from the orbital that it empties, in the distorted cell with that orbital filled, since r²SCAN would spread it out, and moves with the valence-band top from r²SCAN to HSE06. It isn't known whether the defect can turn positive, since no starting structure put a second hole into the first one's distortion.", "At a charge of −1, it has 4 O at 1.76 Å, where Ge had 4 O at 1.76 Å. At a charge of 0 the defect has the localised hole. 85% of its orbital is on one O. The O's 6 bonds to Sr, of 2.44 to 3.13 Å, lengthen by between 0.11 and 0.22 Å.", "These energies put the crystal 6 meV per atom above its competing phases of other formulas, which is within the functional's error, so it is taken as level with them, which narrows the chemical potentials' range or fixes them.", "At a charge of 0 the defect can capture an electron from the conduction-band bottom, which frees 3.58 eV. The atoms then move, by 3.8 amu^½ Å in mass-weighted distance, and give 1.02 eV to phonons, so the emission peaks at 2.55 eV. Of that relaxation, 0.35 eV is the correction for the cell's size, mostly for the ions' polarisation beyond it. The motion and its forces are only those within the cell. By the forces that set off that motion, the phonons' mean energy is 38 meV, and so the Huang–Rhys factor is 27. That makes the band 0.46 eV wide at half its height in the cold, and 0.59 eV at 300 K. The two states' parabolas cross 1.6 eV up, which is the classical barrier to capture without light. Any error in HSE06's gap passes into these energies. Stiff modes rule the phonons' mean energy, so the Huang–Rhys factor is a lower bound. The electron is taken from its band's edge, though by this method it first traps itself in this crystal, by 0.43 eV, which would lower the zero-phonon line by as much. In our tests in GaN, this method's emission peaks were 0.15 to 0.9 eV too low.", "By this method a hole also traps itself in the perfect crystal, by 0.84 eV, so no more than the rest of its depth binds it to the defect.", "O₂ is taken as no richer than at 1000 K and 1 bar, and all else is at 0 K. With the Fermi level less than 3.08 eV below the conduction-band bottom its energy is below zero, so it would form until it had pushed the Fermi level back.", "Only the nearest neighbours are listed, so longer bonds may be left out. HSE06 often makes so wide a gap too narrow, by a few tenths of an eV or, in the widest, by over 2 eV, so levels may lie further from one edge or both than is given, and one just inside the true gap may be missed. The edges' error also passes into the formation energies of charged states, and of those with a shallow or localised carrier.", "The remaining notes are on the crystal's structure and ground state.", "The crystal's relaxation moved far from the starting structure."]}, "run_times": {"this_property": ["Our DFT code, r²SCAN single point (36 atoms, 16 k-points): 11 s on 4 vCPUs (AMD EPYC).", "Our DFT code, HSE06 single point with band energies (36 atoms, 18 k-points, bands at 1 k-point): 2.1 min on 16 vCPUs (AMD EPYC).", "Our DFT code, r²SCAN single point with band energies (36 atoms, 32 k-points, bands at 4 k-points): 17 s on 4 vCPUs (AMD EPYC).", "Our DFT code, r²SCAN DFPT Γ-point phonons, permittivity and Born charges with their ground state (36 atoms, 16 k-points, further k-points of its own for the field's response): 82 s on 16 vCPUs (AMD EPYC).", "pydefect, finite-size charge corrections, 16 runs: 2 to 5 s each on 4 vCPUs, summing to 36 s.", "Our DFT code, r²SCAN single point, 5 runs (72 atoms, 1 k-point): from 25 s to 3.8 min (spin-polarised) on 4 vCPUs (Intel Xeon), summing to 9.1 min.", "Our DFT code, r²SCAN single point with band energies (36 atoms, 32 k-points, bands at 12 k-points): 86 s on 4 vCPUs (Intel Xeon).", "Its runs, timed or not, include those on the perfect crystal, and any on an element, but not those behind its hull of competing phases."]}}